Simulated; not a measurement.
{"formula": "FeS2", "space_group": "Pa-3", "property": "a calculation that gave no result", "of": "relaxed structure and ground state", "method": {"name": "optB86b-vdW", "program": "VASP 6.6.1", "in_general": "The crystal is relaxed with density functional theory in VASP, a plane-wave PAW code, using optB86b-vdW, a nonlocal van der Waals functional, with spin. DFT starts from a learned potential's guess (PET-MAD or PET-OMat) where that lies near the starting structure, and from the starting structure too where the guess goes far. A few collinear magnetic orders are tried wherever a moment survives, and the relaxation keeps the starting symmetry unless such an order lowers it. All this is at 0 K, for perfectly ordered crystals, without zero-point energy, spin–orbit coupling or a Hubbard U. VASP gives the energies, forces and stresses, and our own optimiser moves the atoms and the cell, with the stress corrected for the finite cutoff."}, "notes": ["Its times may leave out other runs that it had begun."], "structure": {"relaxed_in": null, "starting_structure": "a measured one from the Crystallography Open Database", "before_relaxation": {"space_group": "Pa-3", "cell": {"a": 5.418}, "sites": [["Fe", "4a", 0, 0, 0], ["S", "8c", 0.3848, 0.3848, 0.3848]]}}, "notes_on_the_results": {"notes": ["Elemental Fe couldn't be calculated in optB86b-vdW, for the formation energy, and our set-up then gave none of the crystal's values."]}}